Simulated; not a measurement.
{"formula": "Mg2Al2Se5", "space_group": "P-3m1", "property": "point defect", "of": {"defect": "Si on Al's site"}, "method": {"name": "DD-RSH-CAM supercell at one k-point, with the atoms held where r²SCAN+rVV10 left them after a search in PBEsol, and corrected for its size", "program": "VASP 6.6.1, with our DFT code for the band gap and the permittivities, and pydefect 0.10.1 for the correction", "known_error": "Seventeen donors' levels were 0.19 eV from measured ones on average, but the six deeper than 0.1 eV were 0.4 off and the worst 1.7."}, "notes": ["Charges from +1 to −1 were calculated, in a supercell of 63 atoms whose images lie 10.2 Å apart. There, at one mean-value k-point, away from Γ, VASP relaxed twelve defect structures with PBEsol, and then, with r²SCAN+rVV10, the best at each charge that the defect held. A relaxation stops, often at its first step in the second functional, once it is predicted to gain under 4 meV more in the first or 8 meV in the second, and that gain is counted. One that runs out of steps may have up to 50 meV left. The size correction (after Kumagai and Oba) uses a static permittivity of 7.3 to 10.5 by axis.", "VASP then ran DD-RSH-CAM on four of the defect's structures and on the perfect cell, with the atoms held. Those are the states that were stable in r²SCAN or might become so, and the hybrid hasn't tested any other charge. The valence-band top is the perfect cell's highest level, moved by r²SCAN's step from its k-point to the true top, and the gap of 2.7 eV is DD-RSH-CAM's by our DFT code. DD-RSH-CAM's share of exact exchange falls from 100% at short range to 19% at long range, which is the inverse of the crystal's electronic permittivity, and is half way between at 0.4 Å.", "Only the nearest neighbours are listed, so longer bonds may be left out.", "The remaining notes are on the crystal's structure and ground state.", "The gap in r²SCAN+rVV10 is typically 20 to 30% too narrow, by our tests."], "caution": "Some of these results are doubtful; see the notes after them.", "values": {"host_band_gap_eV": 2.7, "stable_charges": [1, -1], "transition_levels": [{"charges": "+1/-1", "above_valence_band_eV": 1.61, "below_conduction_band_eV": 1.09}]}, "structure": {"cell": {"a": 3.873, "c": 16.034}, "sites": [["Mg", "2d", "1/3", "2/3", 0.099], ["Al", "2d", "1/3", "2/3", 0.67], ["Se", "1a", 0, 0, 0], ["Se", "2d", "1/3", "2/3", 0.3956], ["Se", "2d", "1/3", "2/3", 0.8126]], "relaxed_in": "r²SCAN+rVV10", "starting_structure": "a calculated one from the Materials Project"}, "ground_state": {"method": "r²SCAN+rVV10", "program": "our DFT code", "energy_above_hull_meV_per_atom": 17, "magnetic_order": "none"}, "notes_on_the_results": {"notes": ["As the Fermi level rises through the gap, the defect's charge goes from +1 to −1. (+1/−1) lies 1.61 eV above the valence-band top and 1.09 eV below the conduction-band bottom. It takes more than one electron at once (negative U), and there the charge 0 lies 0.12 eV higher.", "Counting from the valence-band top, the study from r²SCAN+rVV10's energies, in HSE06's gap of 2.1 eV, has (+1/0) at 0.89 eV; (0/−1) unsettled at 1.54 eV. That puts (+1/0) 1.25 eV below HSE06's conduction-band bottom. That study's energy at a charge of 0 isn't plain r²SCAN's, whose self-interaction tends to spread a carrier. The trapped electron's energy is taken from its orbital, as calculated in the same structure without that carrier. Not all of that study's levels are settled.", "At a charge of +1, it has 4 Se at 2.18 to 2.38 Å, where Al had 4 Se at 2.29 to 2.47 Å. At a charge of −1, it has 3 Se at 2.24 to 2.61 Å and 1 Al at 2.71 Å, where Al had 4 Se at 2.29 to 2.47 Å (of which 1 Se is now 4.13 Å away), and lies 1.6 Å off the site.", "With self-interaction taken out, the study in r²SCAN traps an electron 1.25 eV from the conduction-band bottom, at a charge of 0. Methods can differ by half an eV or more on such a carrier, even on one structure."]}, "run_times": {"this_property": ["Our DFT code, r²SCAN DFPT permittivity and Born charges with their ground state (9 atoms, 98 k-points, 300-point k-mesh for the density and further k-points of its own for the field's response): 29 s on 16 vCPUs (AMD EPYC).", "Our DFT code, RPA@r²SCAN dielectric matrix at one q-point with its ground state (9 atoms, 4 k-points, 869 empty bands, 150 eV screening cutoff): 13 s on 16 vCPUs (AMD EPYC).", "Our DFT code, DD-RSH-CAM single point (9 atoms, 72 k-points): 36 s on 16 vCPUs (AMD EPYC).", "Our DFT code, DD-RSH-CAM's screened stand-in single point with band energies (9 atoms, 72 k-points, bands at 1 k-point): 44 s on 16 vCPUs (AMD EPYC).", "Our DFT code, r²SCAN single point, 2 runs (9 atoms): 9 s (72 k-points) and 9 s (225 k-points) on 4 vCPUs (AMD EPYC).", "Our DFT code, r²SCAN single point with band energies, 2 runs (9 atoms, 72 k-points): 9 s (bands at 3 k-points) and 12 s (bands at 55 k-points) on 4 vCPUs (AMD EPYC).", "Our DFT code, HSE06 single point with band energies (9 atoms, 72 k-points, bands at 1 k-point): 37 s on 16 vCPUs (AMD EPYC).", "Our DFT code, r²SCAN single point with band energies (9 atoms, 144 k-points, bands at 4 k-points): 7 s on 4 vCPUs (AMD EPYC).", "Our DFT code, r²SCAN DFPT Γ-point phonons, permittivity and Born charges with their ground state (9 atoms, 98 k-points, 300-point k-mesh for the density and further k-points of its own for the field's response): 44 s on 16 vCPUs (AMD EPYC).", "pydefect, finite-size charge corrections, 18 runs: 2 to 5 s each on 4 vCPUs (AMD EPYC), summing to 62 s.", "Its runs, timed or not, include those on the perfect crystal, and the semilocal search for the defect's structures."]}}